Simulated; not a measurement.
{"formula": "SrMgUO5", "space_group": "C2/c", "property": "Bader charges", "method": {"name": "r²SCAN, with Bader's analysis of the density", "program": "our DFT code", "known_error": "In our tests on over 100 crystals, our DFT code's and VASP's mean charges of an element differed by 0.01 e in the median, and by about 0.3 e at most, in perchlorates, where our DFT code's match a calculation with all the electrons."}, "notes": ["Sites are numbered by element in the order of the structure's list, and are given only where an element's atoms differ by 0.05 e or more.", "A Bader charge is not an oxidation state: in a salt it's usually smaller, and in an alloy it also counts how the atoms share the space.", "Our own script averages the atoms' charges, and gives any maximum of the density on a bond between two like atoms of a non-metal or metalloid to those atoms.", "The values leave out spin–orbit coupling.", "The remaining notes are on the crystal's structure and ground state.", "Where empty 5f levels set the gap, that in r²SCAN can be far narrower than a hybrid functional's, and we haven't tested it against measurement.", "With spin–orbit coupling a gap in r²SCAN is usually too narrow, so it needn't be nearer the real one than the gap without."], "structure": {"cell": {"a": 7.145, "b": 9.673, "c": 7.989, "beta": 115.26}, "sites": [["Sr", "4e", 0, 0.3306, 0.25], ["Mg", "4e", 0, 0.6873, 0.25], ["U", "4a", 0, 0, 0], ["O", "4e", 0, 0.0768, 0.25], ["O", "8f", 0.0989, 0.1984, 0.6019], ["O", "8f", 0.1985, 0.4492, 0.9097]], "relaxed_in": "r²SCAN", "starting_structure": "a calculated one from the Alexandria database"}, "values": {"mean_charges_e": {"Sr": 1.66, "Mg": 1.75, "U": 3.0, "O": -1.28}, "charges_of_unlike_sites_e": {"O1": -1.19, "O2": -1.33, "O3": -1.28}, "mean_basin_volumes_Å3": {"Sr": 18.3, "Mg": 5.3, "U": 14.1, "O": 17.4}}, "ground_state": {"method": "r²SCAN", "program": "our DFT code", "energy_above_hull_meV_per_atom": 79, "magnetic_order": "none"}, "run_times": {"this_property": ["Our DFT code, r²SCAN single point with Bader charges (16 atoms, 180 k-points): 24 s on 16 vCPUs (Intel Xeon)."]}}